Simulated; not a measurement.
{"formula": "Sr2Ni4Sb3As", "space_group": "P-4m2", "property": "relaxed structure and formation energy", "method": {"name": "r²SCAN", "program": "dft", "known_error": "On compounds other than oxides and halides in our tests, it missed measured formation enthalpies by 0.06 eV per atom and volumes by 1.6% on average. Its competing phases and elements may have used any of our builds. Put on one zero, their energies agreed within 0.13 meV per atom in nine of ten, but about one magnetic run in fifty ended in another state."}, "notes": ["A learned potential took the relaxation's first steps, and DFT finished it. No distortion of lower symmetry was looked for, except any that an order of spins or orbitals brings, so the crystal may be unstable against one.", "The values with spin–orbit coupling rest on a further run, with no atom moved. All the others leave it out.", "The hull is built from a list of measured and predicted phases of these elements, in the same method. Most of those were relaxed by a learned potential and then loosely by DFT, which in a few left the potential's cell as it was.", "In our tests the cohesive energies of 22 transition metals missed by 0.4 eV per atom on average, and a compound carries its elements' errors in proportion.", "The states at the Fermi level are averaged over about 0.1 eV.", "A label such as Ni1 counts that element's sites, in the structure's order.", "Our list of phases has no other structure of this formula, so none was compared."], "values": {"formation_energy_eV_per_atom": -0.594, "energy_above_hull_meV_per_atom": 32, "cohesive_energy_eV_per_atom": 3.86, "band_gap_eV": 0.0, "states_at_fermi_level_per_eV_per_atom": 0.58, "unenhanced_sommerfeld_coefficient_mJ_per_K2_per_mol_of_atoms": 1.36, "density_g_per_cm3": 7.11, "volume_Å3_per_atom": 19.86, "magnetic_order": "none", "formation_energy_with_spin_orbit_eV_per_atom": -0.592, "band_gap_with_spin_orbit_eV": 0.0, "states_at_fermi_level_with_spin_orbit_per_eV_per_atom": 0.58, "dimensions_of_bonding": 3, "is_polar": false, "nearest_neighbours_Å": {"Ni–As": 2.5, "Ni–Sb": 2.5, "Sr–Sb": 3.35}, "neighbours": {"Sr": "6 Sb (2 at 3.35 and 4 at 3.37 Å), 2 As at 3.35 Å and 9 Ni (4 at 3.36, 4 at 3.42 and 1 at 3.66 Å) [1 more Sb at 3.81 Å]", "Ni1 and Ni2": "4 Sb at 2.57 Å, 4 Ni at 3.14 Å and 4 Sr at 3.36 Å", "Ni3": "3 Sb (2 at 2.50 and 1 at 2.59 Å), 2 As at 2.50 Å and 5 Sr (4 at 3.42 and 1 at 3.66 Å)", "Sb1": "4 Ni at 2.50 Å and 4 Sr at 3.35 Å", "Sb2": "5 Ni (4 at 2.57 and 1 at 2.59 Å) and 4 Sr at 3.37 Å [1 more Sr at 3.81 Å]", "As": "4 Ni at 2.50 Å and 4 Sr at 3.35 Å [distorted AsNi₄Sr₄ triangular dodecahedron]"}, "lowest_mixture_of_other_formulas": [{"formula": "NiSb", "space_group": "P6_3/mmc", "share_of_atoms": 0.333, "formation_energy_eV_per_atom": -0.255, "structure_is_from": "the Materials Project"}, {"formula": "Sr5Sb4", "space_group": "Cmce", "share_of_atoms": 0.3, "formation_energy_eV_per_atom": -1.251, "structure_is_by_analogy": true}, {"formula": "SrNi5As3", "space_group": "Cmcm", "share_of_atoms": 0.3, "formation_energy_eV_per_atom": -0.551, "structure_is_from": "the Materials Project"}, {"formula": "Ni", "share_of_atoms": 0.067}], "energy_above_that_mixture_meV_per_atom": 32}, "structure": {"cell": {"a": 4.442, "c": 10.065}, "sites": [["Sr", "2g", 0, 0.5, 0.2505], ["Ni", "1a", 0, 0, 0], ["Ni", "1b", 0.5, 0.5, 0], ["Ni", "2g", 0, 0.5, 0.6142], ["Sb", "1c", 0.5, 0.5, 0.5], ["Sb", "2g", 0, 0.5, 0.8719], ["As", "1d", 0, 0, 0.5]], "relaxed_in": "r²SCAN", "before_relaxation": {"source": "a calculated one from the Alexandria database", "space_group": "P-4m2", "cell": {"a": 4.476, "c": 10.127}, "sites": [["Sr", "2g", 0, 0.5, 0.2495], ["Ni", "1a", 0, 0, 0], ["Ni", "1b", 0.5, 0.5, 0], ["Ni", "2g", 0, 0.5, 0.6156], ["Sb", "1c", 0.5, 0.5, 0.5], ["Sb", "2g", 0, 0.5, 0.8713], ["As", "1d", 0, 0, 0.5]]}}, "notes_on_the_results": {"notes": ["The formation energy is relative to fcc Sr (ferromagnetic in r²SCAN, unlike the real metal; the moments lower that metal by about 8 meV per Sr atom), ferromagnetic fcc Ni, rhombohedral Sb and black As (not its usual form).", "No lower state came from starting with parallel or opposed spins."]}, "run_times": {"relaxation_and_ground_state": ["The learned potential PET-OMat, first guess at the structure, which DFT may not use (10 atoms): 11 s on 4 vCPUs (AMD EPYC).", "r²SCAN single point, 12 runs (10 atoms): from 12 s (192 k-points, light settings) to 41 s (192 k-points, spin-polarised, light settings) on 4 vCPUs (AMD EPYC), summing to 5.0 min.", "r²SCAN single point, 2 runs (20 atoms, spin-polarised, light settings): 16 s (98 k-points) and 27 s (128 k-points) on 16 vCPUs (AMD EPYC).", "r²SCAN relaxation (10 atoms, 196 k-points, 4 steps): 10 s on 16 vCPUs (AMD EPYC).", "r²SCAN single point with band energies (10 atoms, 256 k-points, bands at 115 k-points): 18 s on 16 vCPUs (AMD EPYC).", "r²SCAN single point with density of states (10 atoms, 147 k-points, 1,176-point k-mesh for the density of states): 15 s on 16 vCPUs (AMD EPYC).", "r²SCAN+SOC single point with density of states (10 atoms, 147 k-points, 1,176-point k-mesh for the density of states): 42 s on 16 vCPUs (AMD EPYC).", "Together these used 55 vCPU-minutes."]}}